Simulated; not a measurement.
{"formula": "Ba3MnRu2O9", "space_group": "P-3m1", "property": "Bader charges", "method": {"name": "r²SCAN+U (U = 1.7 eV on Mn), with Bader's analysis of the density", "program": "our DFT code", "known_error": "In our tests on over 100 crystals, our DFT code's and VASP's mean charges of an element differed by 0.01 e in the median, and by about 0.3 e at most, in perchlorates, where our DFT code's match a calculation with all the electrons."}, "notes": ["A Bader charge is not an oxidation state: in a salt it's usually smaller, and in an alloy it also counts how the atoms share the space.", "Our own script averages the atoms' charges, and gives any maximum of the density on a bond between two like atoms of a non-metal or metalloid to those atoms.", "The remaining notes are on the crystal's structure and ground state.", "r²SCAN+U can choose the wrong magnetic order, or give one to a crystal that really has none."], "caution": "The crystal's structure or ground state is in some doubt; see the notes after the results.", "values": {"mean_charges_e": {"Ba": 1.6, "Mn": 1.62, "Ru": 2.06, "O": -1.17}, "mean_basin_volumes_Å3": {"Ba": 20.9, "Mn": 9.0, "Ru": 9.8, "O": 12.0}}, "structure": {"cell": {"a": 5.725, "c": 7.025}, "sites": [["Ba", "1a", 0, 0, 0], ["Ba", "2d", "1/3", "2/3", 0.3335], ["Mn", "1b", 0, 0, 0.5], ["Ru", "2d", "1/3", "2/3", 0.8316], ["O", "3e", 0.5, 0, 0], ["O", "6i", 0.1744, 0.8256, 0.6782]], "relaxed_in": "r²SCAN+U (U = 1.7 eV on Mn)", "starting_structure": "a calculated one from the Alexandria database"}, "ground_state": {"method": "r²SCAN+U", "program": "our DFT code", "energy_above_hull_meV_per_atom": 0, "magnetic_order": "antiferromagnetic"}, "notes_on_the_results": {"notes": ["The remaining notes are on the crystal's structure and ground state.", "The crystal has moments on Ru, which has no U, and in our tests on such compounds the gap in r²SCAN+U was typically a third of HSE06's.", "The ground state leaves out spin–orbit coupling, which is strong on Ru, and can change or remove the moments, and with them the order and any gap."]}, "run_times": {"this_property": ["Our DFT code, r²SCAN+U single point with Bader charges (30 atoms, 144 k-points, spin-polarised): 35 s on 16 vCPUs (AMD EPYC)."]}}